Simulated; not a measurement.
{"formula": "Ni4GeSi3", "space_group": "P2_1/m", "property": "electric field gradients and quadrupole couplings", "method": {"name": "r²SCAN", "program": "our DFT code", "known_error": "In our tests on 74 crystals, 83 quadrupole couplings of various elements lay typically 10% from the measured ones, and within 25% four times in five, though small ones can be far off."}, "notes": ["The gradients are for atoms at rest. Vzz is the tensor's principal value of largest size. A coupling is the size of eQVzz/h, for the isotope's tabulated quadrupole moment Q (Stone, IAEA, INDC(NDS)-0833, 2021). A site's number counts its element's sites in the structure's order.", "The gradient at Ni1, Ni2, Ni3 and Ni4 is less sure than the known error says. In our repeats of gradients over 0.3 × 10²¹ V/m² that passed our other checks, our DFT code's and VASP's sizes differed by over a quarter at 17 of 48 sites of Ni and 12 of 44 of Ir, against 4% of all others."], "caution": "Some of these results are doubtful; see the notes after them.", "structure": {"cell": {"a": 5.175, "b": 3.358, "c": 11.275, "beta": 90.07}, "sites": [["Ni", "2e", 0.0057, 0.25, 0.0925], ["Ni", "2e", 0.0125, 0.25, 0.592], ["Ni", "2e", 0.4964, 0.25, 0.6533], ["Ni", "2e", 0.5126, 0.25, 0.1521], ["Ge", "2e", 0.1838, 0.25, 0.2921], ["Si", "2e", 0.183, 0.25, 0.7939], ["Si", "2e", 0.6801, 0.25, 0.9586], ["Si", "2e", 0.6818, 0.25, 0.4604]], "relaxed_in": "r²SCAN", "starting_structure": "an ordered model of a disordered alloy, made by putting other elements into a structure from the Materials Project or the Crystallography Open Database and relaxing it with the learned potential PET-OMat"}, "values": {"sites": {"Ni1": {"Vzz_1e21_V_per_m2": -0.83, "asymmetry": 0.8, "isotope": "61Ni", "quadrupole_coupling_size_MHz": 3.24, "highest_NQR_line_MHz": 1.78}, "Ni2": {"Vzz_1e21_V_per_m2": -1.33, "asymmetry": 0.3, "isotope": "61Ni", "quadrupole_coupling_size_MHz": 5.22, "highest_NQR_line_MHz": 2.65}, "Ni3": {"Vzz_1e21_V_per_m2": -1.58, "asymmetry": 0.42, "isotope": "61Ni", "quadrupole_coupling_size_MHz": 6.19, "highest_NQR_line_MHz": 3.19}, "Ni4": {"Vzz_1e21_V_per_m2": -1.49, "asymmetry": 0.1, "isotope": "61Ni", "quadrupole_coupling_size_MHz": 5.82, "highest_NQR_line_MHz": 2.92}, "Ge": {"Vzz_1e21_V_per_m2": -5.32, "asymmetry": 0.94, "Vzz_axis": "towards a neighbouring Ni", "isotope": "73Ge", "quadrupole_coupling_size_MHz": 25.2, "highest_NQR_line_MHz": 3.89}, "Si1": {"Vzz_1e21_V_per_m2": 2.46, "asymmetry": 0.85}, "Si2": {"Vzz_1e21_V_per_m2": -2.09, "asymmetry": 0.82}, "Si3": {"Vzz_1e21_V_per_m2": -2.04, "asymmetry": 0.98}}}, "ground_state": {"method": "r²SCAN", "program": "our DFT code", "energy_above_hull_meV_per_atom": 23, "magnetic_order": "none"}, "notes_on_the_results": {"notes": ["By Löwdin's projections, Ge's p orbital along the axis of Vzz holds 1.05 electrons, and the two across it 0.95 each on average. These counts move charge from anions to cations, so they compare only between sites with like neighbours, and to about 0.03 electron. In our tests an imbalance of under 0.2 electron followed the gradient poorly.", "At Ni1, Ni2, Ni3, Ni4, Si1, Si2 and Si3, a coarser mesh of k-points may change the gradient by up to a quarter, or by 0.04 × 10²¹ V/m² where it is small.", "Where the asymmetry is near 1, Vzz's sign and axis say little."]}, "run_times": {"this_property": ["Our DFT code, r²SCAN single point with electric field gradients, 2 runs (16 atoms): 18 s (462 k-points) and 33 s (936 k-points) on 16 vCPUs (AMD EPYC).", "Our DFT code, r²SCAN single point (16 atoms, 462 k-points): 27 s on 16 vCPUs (Intel Xeon).", "Together these used 21 vCPU-minutes."]}}